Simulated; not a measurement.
{"formula": "Li2WO3(TeO3)", "space_group": "P2_1/c", "property": "the gap in a hybrid that is tuned to an exact condition in this crystal", "method": {"name": "an optimally tuned hybrid, starting from the crystal as relaxed in r²SCAN", "program": "Our DFT code; Quantum ESPRESSO 7.5 and the patched development version 8.0dev_s227 for the tuning; Wannier90 4.0.3", "run_in": "an optimally tuned hybrid with spin–orbit coupling", "in_general": "It is a PBE-based variant of Wing et al.'s hybrid (arXiv:2012.03278). Exact exchange has a share 1/ε∞ at long range. At short range it is tuned until removing an electron from a valence Wannier function costs its level's depth. Elements beyond Ni bring spin–orbit coupling. On 16 simple solids' measured cells, ours missed measured gaps by 0.13 eV on average, 0.4 at worst, allowing for omitted zero-point motion. Quantum ESPRESSO gives the energies, Wannier90 the function, pydefect the images' term and our DFT code the bands. Our own scripts find the share and the function's level and spread, and take spin–orbit coupling and off-mesh edges from a simpler hybrid.", "caveats": ["With r²SCAN's permittivity in place of a hybrid's, this version's gaps lay 0.1 eV under the published method's on average in 16 solids, and 0.3 eV under at most."]}, "notes": ["The crystal as relaxed in r²SCAN was calculated, with no atom moved, in a hybrid based on PBE whose share of exact exchange changes smoothly with the distance between electrons, from one value to another, and is half-way at 1.3 Å. That distance, set by a range parameter of 0.2 per bohr, is held fixed. Quantum ESPRESSO and Wannier90 tuned the share, and our DFT code gave the bands.", "The share at short range was tuned on a Wannier function of the topmost isolated valence bands (18 per formula unit), the one whose mean level was highest in a first trial. Its centre is at O, and its spread is 0.95 Å².", "None of the solids behind this hybrid's stated error has an element beyond Ba, so its error here may be larger."], "values": {"band_gap_by_the_optimally_tuned_hybrid_in_eV": 5.65, "excess_of_the_least_direct_gap_over_the_band_gap_by_the_optimally_tuned_hybrid_in_eV": 0.02, "tuned_share_of_exact_exchange_at_short_range_in_%": 26.3, "spread_of_the_Wannier_function_that_it's_tuned_on_in_Å²": 0.95}, "structure": {"cell": {"a": 5.39, "b": 12.977, "c": 8.507, "beta": 124.83}, "sites": [["Li", "4e", 0.0423, 0.0674, 0.2391], ["Li", "4e", 0.262, 0.1449, 0.0192], ["W", "4e", 0.4756, 0.0926, 0.7567], ["Te", "4e", 0.1805, 0.7041, 0.932], ["O", "4e", 0.1582, 0.0564, 0.7629], ["O", "4e", 0.1928, 0.6924, 0.7092], ["O", "4e", 0.2214, 0.2486, 0.6917], ["O", "4e", 0.3058, 0.0211, 0.1622], ["O", "4e", 0.314, 0.0928, 0.5087], ["O", "4e", 0.3299, 0.6569, 0.4678]], "relaxed_in": "r²SCAN", "starting_structure": "a measured one from the Crystallography Open Database"}, "notes_on_the_results": {"notes": ["At long range the share is 26.2%, the inverse of the electronic permittivity, which by perturbation theory in r²SCAN is 3.82, the mean of the principal values 3.49, 3.73 and 4.25.", "In exact theory, taking an electron out of the highest filled level costs just that level's depth. A solid's bands are too spread out to show whether a hybrid obeys this, so it is asked of the function. In a cell of 80 atoms, with 0.50 eV added for the hole's periodic images, taking the electron out cost 0.02 eV more than the depth at a share of 26%, and 0.16 eV less than the depth at a share of 30%. A straight line through those gives the tuned share, 26.3%. An error of a tenth in the images' term would move that by 1.1 points.", "Band gap in the tuned hybrid, with spin–orbit coupling: 5.65 eV, indirect, from Γ to a point near k = (0.04, 0.5, −0.33). The least direct gap is 5.67 eV, at Γ. Without the coupling the band gap is 5.77 eV, and direct. The change that the coupling makes was found on a coarser k-mesh. Here k is in the reciprocal axes of the conventional cell."]}, "run_times": {"this_calculation": ["Our DFT code, r²SCAN DFPT permittivity and Born charges with their ground state (40 atoms, 20 k-points, further k-points of its own for the field's response): 31 s on 16 vCPUs (AMD EPYC).", "pydefect, image-charge correction: 1 s on 4 vCPUs (AMD EPYC).", "Our DFT code, PBE-based global hybrid single point with band energies, 2 runs (40 atoms): 3.1 min (8 k-points, bands at 5 k-points) and 6.0 min (12 k-points, bands at 7 k-points) on 16 vCPUs.", "Our DFT code, range-separated hybrid single point, 2 runs (40 atoms): 76 s (8 k-points) and 81 s (12 k-points) on 16 vCPUs (AMD EPYC).", "Our DFT code, r²SCAN+SOC single point with band energies (40 atoms, 12 k-points, with a search for the band edges over many further k-points): 20 s on 16 vCPUs (AMD EPYC).", "Our DFT code, PBE-based global hybrid+SOC single point with band energies (40 atoms, 8 k-points, bands at 1 k-point): 19 min on 32 vCPUs (Intel Xeon)."]}}